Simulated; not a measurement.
{"formula": "Ba(IO3)2·H2O", "space_group": "C2/c", "property": "the elastic constants, and the bulk, shear and Young's moduli", "method": {"name": "small strains, starting from the crystal as relaxed in r²SCAN+D4", "program": "our DFT code", "run_in": "r²SCAN+D4", "as_run": ["Our DFT code strained the relaxed crystal, in r²SCAN+D4."], "in_general": "The cell is strained slightly along each independent direction, its atoms are relaxed, and the elastic constants are read from the stresses, in the ground state's own method and magnetic order. The moduli are Hill's means for a dense polycrystal at 0 K. They say how a perfect crystal gives at first, and nothing of when it yields or breaks. Our DFT code, VASP or ABINIT gives the forces and stresses, and our own scripts fit the constants to them. Outside our DFT code they also relax the atoms, and they correct VASP's stress for its cutoff."}, "notes": ["Our DFT code strained the relaxed crystal, in r²SCAN+D4."], "caution": "Some of these results are doubtful; see the notes after them.", "structure": {"cell": {"a": 13.136, "b": 7.947, "c": 9.001, "beta": 131.29}, "sites": [["Ba", "4e", 0, 0.1384, 0.25], ["H", "8f", 0.0333, 0.2683, 0.8632], ["I", "8f", 0.1863, 0.4629, 0.6959], ["O", "4e", 0, 0.8013, 0.25], ["O", "8f", 0.0865, 0.3438, 0.0926], ["O", "8f", 0.146, 0.0503, 0.6339], ["O", "8f", 0.185, 0.4082, 0.4995]], "relaxed_in": "r²SCAN+D4", "starting_structure": "a measured one from the Crystallography Open Database"}, "values": {"bulk_modulus_in_GPa": null, "shear_modulus_in_GPa": null, "Young's_modulus_in_GPa": null}, "notes_on_the_results": {"notes": ["Stiffness: a strain of about 1% moves atoms by up to 0.30 Å, too far for the stresses to be taken as linear in it, so there are no reliable elastic constants. The crystal is very soft along that motion, or unstable. Atoms of the site O1 move furthest, one of them roughly along [101], under the strain ε₂ = +1%, ε₄ = −1.5% (x along a and y in the plane of a and b).", "A linear fit to the stresses all the same gives, in GPa, C₁₁ = 62.8, C₁₂ = 21.7, C₁₃ = 19.7, C₂₂ = 48.0, C₂₃ = 28.3, C₃₃ = 96.4, C₄₄ = 9.8, C₅₅ = 13.8, C₆₆ = −0.9, C₁₅ = 1.7, C₂₅ = −5.4, C₃₅ = 2.5, C₄₆ = 8.1 (atoms relaxed under strains of about 1%, x along a and y in the plane of a and b). By those the crystal would be mechanically unstable. These numbers may be far off, and don't count as results."]}, "run_times": {"this_calculation": ["Our DFT code, r²SCAN+D4 relaxation in a fixed cell for the elastic constants, 9 runs (24 atoms, 60 k-points): from 10 s (4 steps) to 82 s (9 steps) on 16 vCPUs, summing to 4.2 min."]}}